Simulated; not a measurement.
{"formula": "GaTe0.886Se0.114", "space_group": "P6_3/mmc", "property": "random alloy", "of": {"alloy": "GaTe1-xSex", "x": 0.114}, "method": {"name": "r²SCAN+rVV10 on a special quasirandom cell of 88 atoms, at 0 K and without the entropy of mixing; the gap is HSE06's without spin–orbit coupling, self-consistent on one k-point, plus what a dense mesh adds in the end members, and with degenerate band edges averaged", "program": "The DFT code, and icet 4.0 for the arrangement", "known_error": "In our tests on 150 semiconductors to which it gave 1 to 4 eV, HSE06 missed the measured gap by 0.3 eV on average, and was up to about 1 eV too narrow in ionic ones; in 15 alloys, mostly of tetrahedral semiconductors, its bowing was 0.2 eV off on average."}, "notes": ["The distances are means over each shared site's 3 nearest atoms.", "The formation energy is relative to α-Ga, trigonal Se and trigonal Te."], "values": {"band_gap_eV": 1.01, "band_gap_with_spin_orbit_eV": 0.92, "gap_type": "indirect", "valence_top_at": "Γ", "conduction_bottom_at": "M", "least_direct_gap_eV": 1.46, "bowing_at_this_x_eV": 0.02, "end_members_gaps_in_this_structure_eV": {"GaTe": 0.89, "GaSe": 1.88}, "mixing_energy_meV_per_atom": 5.4, "interaction_parameter_eV_per_shared_site": 0.108, "formation_energy_eV_per_atom": -0.437, "density_g_per_cm3": 5.34, "volume_Å3_per_atom": 29.83, "volume_above_vegards_law_percent": 0.4, "mean_nearest_neighbour_distances_Å": {"Ga–Te": 2.66, "Ga–Se": 2.49}}, "structure": {"cell": {"a": 4.032, "c": 16.951}, "sites": [["Ga", "4f", "1/3", "2/3", 0.1784], [{"Te": 0.886, "Se": 0.114}, "4f", "1/3", "2/3", 0.6048]], "relaxed_in": "r²SCAN+rVV10", "starting_structure": "one between the relaxed GaTe and GaSe, both begun in the structure of GaTe, which is a calculated one from the Materials Project"}, "ground_state": {"method": "r²SCAN+rVV10", "program": "dft", "energy_above_hull_meV_per_atom": 9}, "notes_on_the_results": {"notes": ["The gap with spin–orbit coupling is HSE06's, less the 0.09 eV that the coupling takes from r²SCAN+rVV10's gap in this cell.", "The bowing is of the gap from Γ to M, which is 0.89 eV in GaTe and 1.96 in GaSe.", "Among measured and predicted phases the hull is of GaTe (C2/m) and GaSe (R3m), and lies 4 meV per atom below the end members in this structure, from which the mixing energy is taken.", "The structure is the supercell's average, in GaTe's symmetry, and the atoms lie up to 0.20 Å from its sites. A learned potential took the relaxation's first steps, and DFT finished it."]}, "run_times": {"this_property": ["r²SCAN+rVV10 single point, 2 runs (8 atoms, 72 k-points): 8 s and 11 s (spin-polarised) on 4 vCPUs (AMD EPYC).", "r²SCAN+rVV10 relaxation (8 atoms, 98 k-points, 7 steps): 13 s on 4 vCPUs (AMD EPYC).", "r²SCAN+rVV10 relaxation (8 atoms, 243 k-points, 5 steps): 6 s on 16 vCPUs (AMD EPYC).", "r²SCAN+rVV10 single point with band energies (8 atoms, 128 k-points, bands at 79 k-points): 7 s on 16 vCPUs (AMD EPYC).", "r²SCAN+rVV10 single point with band energies, 2 runs (8 atoms, 128 k-points): 10 s (bands at 10 k-points) and 12 s (bands at 18 k-points) on 4 vCPUs (AMD EPYC).", "r²SCAN+rVV10+SOC single point with band energies (8 atoms, 72 k-points, bands at 9 k-points): 7 s on 16 vCPUs (AMD EPYC).", "The learned potential PET-MAD, first guess at the structure, which DFT may not use (8 atoms): 16 s on 4 vCPUs (AMD EPYC).", "r²SCAN+rVV10 single point, 3 runs (8 atoms): from 10 s (72 k-points, spin-polarised) to 13 s (88 k-points) on 4 vCPUs (AMD EPYC), summing to 34 s.", "r²SCAN+rVV10 relaxation (8 atoms, 72 k-points, 7 steps): 13 s on 4 vCPUs (AMD EPYC).", "r²SCAN+rVV10 relaxation, 2 runs: 7 s (8 atoms, 300 k-points, 5 steps) and 2.6 min (88 atoms, 2×2×2 k-mesh, 6 steps) on 16 vCPUs (AMD EPYC).", "r²SCAN+rVV10 single point with band energies, 4 runs (8 atoms): from 5 s (72 k-points, bands at 8 k-points) to 12 s (72 k-points, bands at 56 k-points) on 4 vCPUs (AMD EPYC), summing to 29 s.", "r²SCAN+rVV10 single point with band energies (88 atoms, 1 k-point, bands at 4 k-points): 30 s on 16 vCPUs (AMD EPYC).", "The learned potential PET-MAD, relaxations of the shaken end members, with the choice of their supercell (88 atoms): 45 s on 4 vCPUs (AMD EPYC).", "HSE06 single point with band energies, 4 runs (8 atoms, bands at 3 k-points): from 19 s (98 k-points) to 29 s (11 k-points) on 16 vCPUs (AMD EPYC), summing to 98 s.", "icet and the learned potential PET-MAD, search for a special quasirandom structure, and its relaxation to start DFT from (88 atoms): 46 s on 4 vCPUs (AMD EPYC).", "r²SCAN+rVV10+SOC single point with band energies, 2 runs (8 atoms, 11 k-points, bands at 3 k-points): 12 to 14 s each on 4 vCPUs (AMD EPYC).", "r²SCAN+rVV10+SOC single point with band energies (88 atoms, 1 k-point, bands at 2 k-points): 2.1 min on 16 vCPUs (AMD EPYC).", "HSE06 single point with unfolded bands (88 atoms, 1 k-point, bands at 2 k-points): 43 min on 32 vCPUs (AMD EPYC).", "Together these used 25 vCPU-hours.", "Of these, the runs added for a random alloy's supercell (methods run: r²SCAN+rVV10, a learned potential, HSE06, r²SCAN+rVV10+SOC) used 25 vCPU-hours.", "A calculation may also rest on runs that weren't added for it.", "Its runs, timed or not, include those on its pure end members."]}}